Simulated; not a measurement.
{"about": "The threshold displacement energy is the least kinetic energy that one atom of a crystal has to be given for a defect to be left behind. It decides which ions and electrons damage the crystal in plasma etching, ion implantation and electron microscopy, and it depends strongly on the direction of the kick.", "case": "Al, bonded to 4 Sb, in AlSb (zinc blende structure), kicked in one direction (about 3° off [1 1 1], 3° from pointing at a bonded neighbour)", "series": ["Displacing Al, bonded to 4 Sb, in AlSb (zinc blende structure), as the kick's direction (indexed in cubic axes) changes", "Displacing an atom A, bonded to 4 X, in crystals AX of the zinc blende structure, with the kick's direction fixed (about 3° off [1 1 1], 3° from pointing at a bonded neighbour), as the crystal changes"], "method": "Born–Oppenheimer molecular dynamics in r²SCAN, in VASP (plane waves to 300 eV, the PAW files Al, Sb, one mean-value k-point, no spin, and Gaussian smearing of 0.1 eV), in a cell of 144 atoms at the lattice constants of r²SCAN. One atom of the relaxed crystal is given the kick, and our own velocity Verlet integrator moves the atoms on VASP's forces. Friction on the half of the atoms that lie farthest from the kick stands in for the rest of the crystal. A trajectory ends once every atom is back on a site of its own element, though not necessarily its first one, or once the damage has stopped changing. What is left is then relaxed, and counts as damage if an atom is still out of place and the cell lies over 0.5 eV above the perfect one. The kick is raised in strides of 20%, or more while no atom gets far, and the first stride that leaves damage is halved. Where an atom first went over 1.8 bonds and came back, at under two thirds of the threshold, the kicks 9.5% on either side are tried too.", "limits": "The nuclei are classical and start at rest, with no thermal or zero-point motion, which would blur the threshold. The electrons stay in their lowest state without spin, so excited states and doping play no part. The cell as a whole is neutral, though a vacancy and an interstitial in it can take opposite charges. Damage counts as lasting if it's still there at the end, however small the barrier to its healing, so much of it may not survive at room temperature. A stronger kick doesn't always leave more damage, and a narrow window of damage can be missed between the kicks that were tried, or below them.", "tests_of_the_method": "The cell's size, the friction and the rules for ending a trajectory were tested without DFT, on 180 thresholds in eight classical models of Si, diamond, SiC, GaN, CdTe, quartz and MgO, against longer runs in cells of about 4,000 atoms with no friction, and with the damage relaxed in both. Of the thresholds for any damage, 60% were the same and 86% within 20%, but 8% differed by over a factor of 1.5, and those for a vacancy and an interstitial did about as well. In the same models a search in steps of 9.5% found a lower window of damage in a tenth of the cases, a median 30% lower. The PAW files' errors at short range are from two free atoms' energy in r²SCAN, in VASP at 400 eV, less that with all electrons, in PySCF. Of 24 relaxed vacancy–interstitial pairs that were drawn at random (in Al2O3, AlN, GaAs, Ge, MgO, Si3N4, SiC, SiGe, SiO2), and run for 0.5 ps at about 250 K, 24 lasted. ", "lab_check": "In tetrahedral semiconductors this method passed its check against measurements. It sets r²SCAN's least threshold for a vacancy and an interstitial, over 10 to 16 directions, against one study's least threshold for each atom, as measured by irradiation with electrons: Si in Si, 10.4 against 12.9 eV (−19%, Loferski and Rappaport, Phys. Rev. 111, 432 (1958)); Ge in Ge, 9.52 against 14.5 eV (−34%, Loferski and Rappaport, Phys. Rev. 111, 432 (1958)); C in diamond, 31.1 against 35 eV (−11%, Phys. Rev. B 14, 3690 (1976)); C in SiC (3C), 18 against 21 eV (−14%, Limoge, C. R. Physique 9, 370 (2008)); As in GaAs, 10.4 against 10 eV (+4%, Barry et al., IEEE Trans. Nucl. Sci. 37, 1726 (1990)); P in InP, 10.4 against 8 eV (+30%, Massarani and Bourgoin, Phys. Rev. B 34, 2470 (1986)); Ga in GaN, 23.7 against 19 eV (+25%, IEEE Trans. Nucl. Sci. (2002)). The median error is 19%, against a pass mark of 25%. Of the 13 pairs whose measured values differ by a factor of 1.5 or more, 11 are in the right order, against a mark of 80%, and the error in their log ratios is 32% of those ratios' size, against a mark of 50%. Our rule for an empty site was changed after InP's first results had been seen. That is 7 of the 14 atoms that were planned, and the rest were left out for their cost and their little use in chips. Indium in InP wasn't among them, as its two measurements disagree (3 to 4 eV, and 6.7), but our 10.4 eV is at least 55% over both, and with 6.7 the pairs' order would just miss its mark. Our damage may be among any element and has to last only a picosecond or less, whereas a measurement is put down to one element, and sees only defects that last far longer.", "crystal_in_r²SCAN": {"name": "AlSb (zinc blende structure)", "axes_in_which_directions_are_indexed_Å": {"a": [6.181, 0.0, 0.0], "b": [0.0, 6.181, 0.0], "c": [0.0, 0.0, 6.181]}, "volume_per_atom_Å³": 29.52, "masses_Da": {"Al": 26.98, "Sb": 121.76}, "shortest_distance_between_the_supercell's_images_Å": 18.0, "the_struck_atom's_bonds_Å": {"Sb": [2.68, 2.68, 2.68, 2.68]}, "the_struck_atom's_Bader_charge": 1.7, "mean_Bader_charges": {"Al": 1.7, "Sb": -1.7}}, "direction": {"name": "about 3° off [1 1 1], 3° from pointing at a bonded neighbour", "unit_vector": [0.612, 0.579, 0.538], "atoms_near_its_line": [{"element": "Sb", "ahead_Å": 2.67, "aside_Å": 0.14}, {"element": "Al", "ahead_Å": 3.56, "aside_Å": 2.54}, {"element": "Al", "ahead_Å": 3.68, "aside_Å": 2.36}]}, "threshold_displacement_energy_in_r²SCAN": {"for_any_lasting_damage": {"eV": 12.5, "between_eV": [11.9, 13.1]}, "for_a_vacancy_and_an_interstitial": {"eV": 12.5, "between_eV": [11.9, 13.1]}, "about": "Each is the middle of the two kicks that it lies between. The second needs an empty site: one that is left over when as many sites as possible are each given an atom of their own, within 0.8 of their shortest bond, or 0.65 for an atom of another element that has a nearer site. The second is usually sought up to three times the first, or 153 eV. The first also counts switched bonds and swapped atoms, if they cost over 0.5 eV. Either counts damage among any of the crystal's elements, and not only the struck one."}, "kicks_tried_in_r²SCAN": [{"kick_eV": 6.91, "outcome": "no damage: the crystal healed", "farthest_move_of_the_struck_atom_Å": 2.62, "most_kinetic_energy_of_another_atom_eV": 2.9, "fs": 602, "steps": 156, "drift_in_energy_as_percent_of_the_kick": 0.8}, {"kick_eV": 8.29, "outcome": "no damage: the crystal healed", "farthest_move_of_the_struck_atom_Å": 3.02, "most_kinetic_energy_of_another_atom_eV": 3.6, "fs": 307, "steps": 88, "drift_in_energy_as_percent_of_the_kick": 0.5}, {"kick_eV": 9.95, "outcome": "no damage: the crystal healed", "farthest_move_of_the_struck_atom_Å": 3.45, "most_kinetic_energy_of_another_atom_eV": 4.4, "fs": 368, "steps": 103, "drift_in_energy_as_percent_of_the_kick": 0.3}, {"kick_eV": 11.9, "outcome": "no damage: the crystal healed", "farthest_move_of_the_struck_atom_Å": 4.09, "most_kinetic_energy_of_another_atom_eV": 5.4, "fs": 582, "steps": 150, "drift_in_energy_as_percent_of_the_kick": -0.1}, {"kick_eV": 13.1, "outcome": "damage (empty sites: 1 Al; atoms between sites or sharing one: 1 Al)", "farthest_move_of_the_struck_atom_Å": 5.59, "most_kinetic_energy_of_another_atom_eV": 6.0, "stored_energy_eV": 4.65, "fs": 934, "steps": 223, "drift_in_energy_as_percent_of_the_kick": -0.2}, {"kick_eV": 14.3, "outcome": "damage (empty sites: 1 Al; atoms between sites or sharing one: 1 Al)", "farthest_move_of_the_struck_atom_Å": 5.71, "most_kinetic_energy_of_another_atom_eV": 6.6, "stored_energy_eV": 4.65, "fs": 984, "steps": 236, "drift_in_energy_as_percent_of_the_kick": -0.2}], "course_of_the_weakest_damaging_kick_in_r²SCAN": {"kick_eV": 13.1, "columns": ["fs", "the struck atom's distance from its site, Å", "its kinetic energy, eV", "the cell's potential energy, eV"], "rows": [[3.5, 0.34, 12.44, 0.64], [4.69, 0.45, 11.8, 1.28], [7.2, 0.67, 9.47, 3.57], [11.94, 0.98, 2.33, 10.1], [15.8, 1.04, 0.18, 10.28], [24.23, 0.68, 5.72, 1.27], [36.08, 0.28, 5.83, 1.63], [54.74, 1.24, 4.63, 3.62], [82.19, 2.64, 2.83, 6.73], [120.87, 3.79, 0.67, 10.13], [184.18, 4.65, 0.32, 9.54], [271.84, 5.33, 0.22, 8.8], [408.19, 5.38, 0.08, 8.07], [607.85, 5.2, 0.01, 7.78], [914.64, 5.11, 0.01, 7.07]], "highest_potential_energy": {"eV": 11.21, "as_percent_of_the_kick": 86, "fs": 13.9, "the_struck_atom's_distance_from_its_site_Å": 1.03}, "most_kinetic_energy_of_another_atom": {"element": "Sb", "eV": 5.99, "fs": 26.0}, "closest_approaches_Å": {"Al–Al": 2.47, "Al–Sb": 1.71, "Sb–Sb": 2.94}, "error_of_the_PAW_files_for_two_free_atoms_that_close_as_percent_of_the_kick": {"Al–Sb": -1.3}}, "what_it_leaves_in_r²SCAN": {"kick_eV": 13.1, "the_struck_atom_ends": "between sites, 5.2 Å from its start", "empty_sites": [{"element": "Al", "from_the_struck_atom's_site_Å": 0.0}], "atoms_out_of_place": 1, "those_atoms": [{"atom": "the struck Al (number 0)", "moved_Å": 5.22, "nearest_site": "Sb", "from_that_site_Å": 2.62, "from_the_nearest_empty_site_or_its_periodic_image_Å": 5.22, "neighbours_Å": [["Sb", 2.69], ["Sb", 2.7], ["Sb", 2.7], ["Sb", 2.76]]}], "atoms_that_took_a_like_atom's_site": 0, "stored_energy_eV": 4.65, "stored_as_percent_of_the_kick": 36}, "energies_by_method": {"about": "Single points in VASP, without spin, on the r²SCAN structures from the kick of 13.1 eV, each less the perfect cell's energy in the same method. They show how far the methods agree on the energies behind the threshold, and aren't thresholds themselves.", "potential_energy_of_its_highest_frame": {"r²SCAN": {"eV": 11.21}, "PBEsol": {"eV": 10.91, "percent_over_r²SCAN": -2.7}, "RPBE": {"eV": 11.16, "percent_over_r²SCAN": -0.5}, "HSE06": {"eV": 11.22, "percent_over_r²SCAN": 0.1}, "with_other_settings": {"r²SCAN on four k-points": {"eV": 11.22, "percent_over_r²SCAN": 0.0}}, "the_methods_agree_on_its_sign": true}, "energy_stored_in_the_relaxed_damage": {"r²SCAN": {"eV": 4.65}, "PBEsol": {"eV": 3.82, "percent_over_r²SCAN": -17.8}, "RPBE": {"eV": 3.89, "percent_over_r²SCAN": -16.3}, "HSE06": {"eV": 4.94, "percent_over_r²SCAN": 6.1}, "with_other_settings": {"r²SCAN on four k-points": {"eV": 4.67, "percent_over_r²SCAN": 0.4}}, "the_methods_agree_on_its_sign": true}, "spin": "In r²SCAN, a start from parallel moments on the atoms around the damage finds no lower state with spin."}, "projectiles_from_r²SCAN's_threshold_for_any_damage": {"about": "The least energy with which each could hand a free atom of this element 12.5 eV, in one head-on collision. These aren't a real ion's thresholds: it loses energy on its way in and pushes on several atoms at once, but in a compound can hand on more by way of another element's atom.", "ions_eV": {"H": 90.0, "He": 27.8, "B": 15.3, "F": 12.9, "Ar": 13.0, "As": 16.1, "Xe": 22.1}, "electron_keV": 136.0}, "structures": {"about": "Lengths are in Å, positions are Cartesian, and atoms are counted from 0.", "primitive_cell": {"symbols": ["Al", "Sb"], "cell": [[0.0, 3.0907, 3.0907], [3.0907, 0.0, 3.0907], [3.0907, 3.0907, 0.0]], "positions": [[0.0, 0.0, 0.0], [1.5453, 1.5453, 1.5453]]}, "struck_atom_of_the_primitive_cell": 0, "supercell_in_primitive_vectors": [[-5, 2, 2], [-2, 5, -1], [2, 1, -5]], "struck_atom_of_the_supercell": {"number": 0, "starts_at": [15.453, -12.363, -3.091]}, "supercell_after_the_kick_of_13.1_eV": {"symbols": ["Al", "Sb", "Al", "Sb", "Al", "Sb", "Al", "Sb", "Al", "Sb", "Al", "Sb", "Al", "Sb", "Al", "Sb", "Al", "Sb", "Al", "Sb", "Al", "Sb", "Al", "Sb", "Al", "Sb", "Al", "Sb", "Al", "Sb", "Al", "Sb", "Al", "Sb", "Al", "Sb", "Al", "Sb", "Al", "Sb", "Al", "Sb", "Al", "Sb", "Al", "Sb", "Al", "Sb", "Al", "Sb", "Al", "Sb", "Al", "Sb", "Al", "Sb", "Al", "Sb", "Al", "Sb", "Al", "Sb", "Al", "Sb", "Al", "Sb", "Al", "Sb", "Al", "Sb", "Al", "Sb", "Al", "Sb", "Al", "Sb", "Al", "Sb", "Al", "Sb", "Al", "Sb", "Al", "Sb", "Al", "Sb", "Al", "Sb", "Al", "Sb", "Al", "Sb", "Al", "Sb", "Al", "Sb", "Al", "Sb", "Al", "Sb", "Al", "Sb", "Al", "Sb", "Al", "Sb", "Al", "Sb", "Al", "Sb", "Al", "Sb", "Al", "Sb", "Al", "Sb", "Al", "Sb", "Al", "Sb", "Al", "Sb", "Al", "Sb", "Al", "Sb", "Al", "Sb", "Al", "Sb", "Al", "Sb", "Al", "Sb", "Al", "Sb", "Al", "Sb", "Al", "Sb", "Al", "Sb", "Al", "Sb"], "cell": [[12.3627, -9.272, -9.272], [12.3627, -9.272, 9.272], [-12.3627, -9.272, 9.272]], "positions": [[12.45, -15.37, -6.11], [16.86, -10.97, -1.69], [15.35, -15.36, -0.06], [17.0, -13.89, 1.51], [15.45, -18.53, 3.09], [16.99, -16.99, 4.63], [18.52, -15.43, 3.07], [20.08, -13.91, 4.63], [15.45, -21.63, 6.19], [17.01, -20.09, 7.73], [9.28, -9.23, -6.19], [10.83, -7.72, -4.62], [9.2, -12.24, -2.97], [10.89, -10.8, -1.53], [12.44, -9.33, -3.19], [13.92, -7.77, -1.55], [9.28, -15.46, 0.04], [10.83, -13.9, 1.55], [12.44, -12.46, -0.06], [13.92, -10.82, 1.5], [9.25, -18.58, 3.11], [10.81, -17.0, 4.63], [12.35, -15.46, 3.09], [13.91, -13.9, 4.62], [15.45, -12.36, 3.05], [16.99, -10.82, 4.62], [9.24, -21.63, 6.18], [10.84, -20.09, 7.72], [12.36, -18.54, 6.17], [13.93, -17.01, 7.72], [15.45, -15.43, 6.16], [17.01, -13.92, 7.72], [9.24, -24.7, 9.24], [10.81, -23.19, 10.81], [6.18, -9.25, -3.09], [7.74, -7.73, -1.55], [3.08, -15.46, 0.01], [4.64, -13.92, 1.55], [6.18, -12.36, 0.02], [7.74, -10.82, 1.55], [9.3, -9.28, -0.01], [10.83, -7.73, 1.55], [2.99, -18.61, 3.19], [4.63, -17.04, 4.65], [6.16, -15.48, 3.12], [7.72, -13.91, 4.64], [9.28, -12.37, 3.1], [10.82, -10.8, 4.63], [12.39, -9.29, 3.06], [13.9, -7.73, 4.63], [6.12, -18.62, 6.26], [7.72, -16.98, 7.72], [9.27, -15.45, 6.17], [10.81, -13.88, 7.71], [12.38, -12.34, 6.16], [13.9, -10.79, 7.73], [6.12, -21.55, 9.2], [7.73, -20.1, 10.84], [9.2, -18.61, 9.2], [10.85, -16.96, 10.85], [0.0, -12.38, 0.01], [1.56, -10.83, 1.54], [3.11, -9.28, 0.0], [4.65, -7.73, 1.54], [6.21, -6.18, 0.01], [7.72, -4.62, 1.57], [-0.01, -15.46, 3.09], [1.55, -13.93, 4.65], [3.09, -12.38, 3.11], [4.65, -10.82, 4.62], [6.21, -9.26, 3.09], [7.72, -7.71, 4.65], [3.09, -15.49, 6.19], [4.63, -13.92, 7.72], [6.18, -12.37, 6.2], [7.72, -10.8, 7.72], [9.27, -9.26, 6.17], [10.81, -7.71, 7.72], [3.17, -18.62, 9.2], [4.62, -17.01, 10.81], [6.17, -15.46, 9.28], [7.71, -13.88, 10.8], [9.27, -12.34, 9.26], [10.8, -10.79, 10.8], [6.17, -18.54, 12.35], [7.72, -17.01, 13.93], [0.04, -6.13, -0.06], [1.6, -4.57, 1.55], [3.22, -2.96, -0.06], [4.66, -1.52, 1.63], [-3.09, -12.37, 3.09], [-1.55, -10.84, 4.67], [0.04, -9.34, 3.14], [1.59, -7.72, 4.7], [3.3, -6.1, 3.17], [4.44, -4.42, 4.86], [-3.08, -15.45, 6.18], [-1.54, -13.92, 7.74], [0.02, -12.38, 6.2], [1.54, -10.81, 7.75], [3.22, -9.33, 6.3], [4.65, -7.64, 7.75], [6.12, -6.09, 6.08], [7.68, -4.62, 7.72], [0.02, -15.49, 9.25], [1.54, -13.92, 10.82], [3.11, -12.37, 9.29], [4.64, -10.8, 10.81], [6.18, -9.24, 9.26], [7.72, -7.7, 10.81], [3.09, -15.46, 12.35], [4.63, -13.91, 13.91], [6.17, -12.35, 12.37], [7.72, -10.79, 13.89], [3.1, -18.53, 15.44], [4.64, -17.01, 17.01], [0.0, 0.04, 0.01], [1.56, 1.54, 1.57], [-3.16, -6.14, 3.13], [-1.55, -4.59, 4.69], [0.07, -2.87, 3.17], [1.75, -1.73, 4.85], [-6.18, -12.35, 6.17], [-4.64, -10.83, 7.75], [-3.1, -9.29, 6.21], [-1.56, -7.75, 7.75], [0.06, -6.11, 6.41], [1.74, -4.43, 7.55], [-3.09, -12.38, 9.29], [-1.54, -10.82, 10.83], [0.0, -9.26, 9.31], [1.56, -7.7, 10.81], [-3.09, -15.46, 12.36], [-1.55, -13.9, 13.91], [0.0, -12.37, 12.37], [1.55, -10.82, 13.91], [0.0, -15.45, 15.44], [1.55, -13.91, 17.0], [-6.2, -6.18, 6.19], [-4.64, -4.66, 7.75], [-6.19, -9.28, 9.3], [-4.64, -7.73, 10.84], [-6.25, -12.47, 12.45], [-4.68, -10.83, 13.92]]}}, "run_times": ["r²SCAN relaxation of the crystal's own cell in VASP (2 atoms): 74 s on 16 vCPUs (Intel Xeon).", "r²SCAN relaxation in VASP (144 atoms): 1,142 s on 32 vCPUs (AMD EPYC).", "a leg of a r²SCAN trajectory in VASP, 11 runs (144 atoms): 162 to 3,650 s each on 32 vCPUs (AMD EPYC, Intel Xeon).", "r²SCAN relaxation after a trajectory, in VASP, 2 runs (144 atoms): 322 to 540 s each on 32 vCPUs (AMD EPYC, Intel Xeon).", "single points in VASP (r²SCAN, PBEsol, RPBE), 3 runs (144 atoms): 152 to 208 s each on 32 vCPUs (AMD EPYC).", "single point in VASP (r²SCAN), 4 runs (144 atoms): 278 to 470 s each on 32 vCPUs (AMD EPYC, Intel Xeon).", "single points in VASP (r²SCAN, HSE06), 3 runs (144 atoms): 1,514 to 1,761 s each on 32 vCPUs (AMD EPYC, Intel Xeon).", "r²SCAN single point in VASP, with Bader's charges by critic2 (144 atoms): 187 s on 32 vCPUs (AMD EPYC)."]}